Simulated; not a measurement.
{"formula": "NiSb2F8", "space_group": "C2/c", "property": "band gap and magnetic moments under pressure", "method": {"name": "r²SCAN+U (U = 2.4 eV on Ni), from cells of slightly less and more volume with the shape and atoms relaxed, at 0 K", "program": "dft", "known_error": "In our tests of r²SCAN on nine mostly stiff crystals without moments, the gap's dE/d ln V was on average 1.0 eV from the measured one and its dE/dP 7 meV per GPa, though a soft crystal's error per GPa can be many times that, and those tests say nothing of a magnet's slopes."}, "notes": ["The slopes leave out spin–orbit coupling, which can change them.", "The remaining notes are on the crystal's structure and ground state.", "In our tests on five chlorides and bromides, the gap in r²SCAN with a U was up to 1.5 eV too narrow. We have tested no fluoride, whose gap may be several eV too narrow.", "r²SCAN+U can choose the wrong magnetic order, or give one to a crystal that really has none."], "caution": "Some of these results are doubtful; see the notes after them.", "structure": {"cell": {"a": 11.448, "b": 8.098, "c": 9.569, "beta": 121.41}, "sites": [["Ni", "4e", 0, 0.1654, 0.25], ["Sb", "8f", 0.2243, 0.0486, 0.6448], ["F", "8f", 0.0856, 0.145, 0.1165], ["F", "8f", 0.1306, 0.3371, 0.3963], ["F", "8f", 0.1418, 0.0029, 0.9082], ["F", "8f", 0.1519, 0.3688, 0.7866]], "relaxed_in": "r²SCAN+U (U = 2.4 eV on Ni)", "starting_structure": "a calculated one from the Alexandria database"}, "values": {"gap_slope_with_pressure_meV_per_GPa": null, "gap_slope_with_log_volume_eV": null, "least_direct_gap_slope_with_log_volume_eV": -1.23, "log_moment_slope_with_log_volume": -0.02, "hydrostatic_bulk_modulus_GPa": 14.3}, "ground_state": {"method": "r²SCAN+U", "program": "dft", "energy_above_hull_meV_per_atom": 62, "band_gap_eV": 4.75, "band_gap_with_spin_orbit_eV": 4.74, "magnetic_order": "antiferromagnetic"}, "notes_on_the_results": {"notes": ["With 2% less and more volume (steps of 0.02 in ln V), and the shape and atoms relaxed, in the same magnetic order, the pressure changes by +0.29 and −0.28 GPa, which is a bulk modulus of 14.3 GPa. Each 1% of volume changes a by 0.06%, b by 0.43% and c by 0.37%, and the angles too.", "The r²SCAN+U gap changes by +8 meV when squeezed and by −17 meV when stretched. Those make no single slope, as the bottom of the conduction bands moves to another k-point when squeezed. The squeezed side alone gives a dE/d ln V of −0.41 eV and the stretched side −0.85, and neither counts as a result.", "The least direct gap changes by +24 meV when squeezed and by −26 meV when stretched, so its dE/d ln V is −1.23 eV and its dE/dP is 86.1 meV per GPa.", "The integral of the spin density's size, which is 0.19 μB per atom, changes by +0.03% when squeezed and by −0.04% when stretched, so d ln m/d ln V is −0.02."]}, "run_times": {"this_property": ["r²SCAN+U relaxation in a fixed cell, 9 runs (22 atoms, 120 k-points, spin-polarised): from 72 s (3 steps) to 2.4 min (7 steps) on 16 vCPUs (AMD EPYC), summing to 16 min.", "r²SCAN+U single point with band energies, 3 runs (22 atoms, 120 k-points, spin-polarised): from 42 s (bands at 39 k-points) to 56 s (bands at 37 k-points) on 16 vCPUs (AMD EPYC), summing to 2.5 min.", "Together these used 4.9 vCPU-hours."]}}